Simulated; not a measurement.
{"formula": "LaTiPd6", "space_group": "P4/mmm", "property": "optical response and colour of a metal", "method": {"name": "r²SCAN", "program": "dft", "known_error": "In our tests on 21 metals, its reflectance near 633 nm missed the measured one by 4 percentage points in the median, but by 19 to 28 in copper, TiN and AuAl₂, and in an earlier test by 38 in VN."}, "notes": ["The spectrum is that of independent particles, without local fields or spin–orbit coupling. The free electrons' damping isn't calculated, but taken as 0.1 eV. The transitions between bands are smeared by 0.1 eV, and their lifetimes, which would smooth peaks and dips, are left out.", "A reflectance is a flat surface's at normal incidence, and the colour is that of its mirror reflection in daylight. They and ε are means over polarisations. The film is free-standing and has that mean ε, and the sunlight is AM1.5G. The sphere is far smaller than the wavelength, and a value for a range is a mean over photon energy. The dip is the lowest clear local minimum from 390 to 750 nm, and its place is only rough.", "r²SCAN misplaces the f levels of La, so the transitions from or to them are unreliable.", "The lowest plasmon is taken as the first energy at which ε₁ rises through zero with an ε₂ under 2, or under 5 if that zero is sharp. The strongest peak of energy loss can lie far higher. Over 8 eV ε₁ often grazes zero, so the plasmon can be many eV wide, and another zero could have counted. Its energy hasn't been tested against measurement."], "values": {"unscreened_plasma_energy_of_free_electrons_eV": 3.37, "polarisation_of_plasmon_and_onset": "none, as they are those of the mean ε", "lowest_plasmon_eV": 10.06, "interband_onset_eV": null, "reflectance_percent": {"450 nm": 54, "550 nm": 52, "633 nm": 61, "650 nm": 60}, "permittivity_at_633_nm": {"ε1": 3.0, "ε2": 34}, "dip_in_reflectance": {"wavelength_nm": 480, "reflectance_percent": 52}, "interband_ε2": {"0.5 eV": 8.9, "0.75 eV": 8.6, "1 eV": 14, "1.25 eV": 25, "1.5 eV": 34, "2 eV": 31, "3 eV": 25, "5 eV": 9.5}, "colour_CIELAB": {"L*": 79, "a*": 5, "b*": 0, "C*": 5}, "sunlight_absorbed_by_an_opaque_piece_percent": 45, "daylight_through_a_10_nm_film_percent": 18, "width_of_hyperbolic_range_eV": 0.0, "absorption_of_a_small_sphere_in_water_um2_per_um3": {"400 to 700 nm": 9.4, "700 to 1350 nm": 2.5}, "mean_interband_ε2_from_800_to_2500_nm": 18}, "structure": {"cell": {"a": 4.063, "c": 8.057}, "sites": [["La", "1a", 0, 0, 0], ["Ti", "1b", 0, 0, 0.5], ["Pd", "1c", 0.5, 0.5, 0], ["Pd", "1d", 0.5, 0.5, 0.5], ["Pd", "4i", 0, 0.5, 0.2743]], "relaxed_in": "r²SCAN", "starting_structure": "a calculated one from the Alexandria database"}, "ground_state": {"method": "r²SCAN", "program": "dft", "energy_above_hull_meV_per_atom": 25, "magnetic_order": "none"}, "notes_on_the_results": {"notes": ["The free electrons' plasma energy is 3.37 eV (3.4 across c and 3.3 along c). The mean ε₁ first rises through zero at 0.59 eV, but with an ε₂ of 13 that is too damped to count as a plasmon. The lowest zero that is sharp, or has little loss, is the plasmon at 10.06 eV.", "Up to 8 eV, the mean ε₂ of the transitions between bands has local peaks of 36 at 1.8 eV and 25 at 3.0 eV. It is already over 1 at 0.3 eV, the lowest energy that is looked at, so no onset is given. A clear window, in which it stays under 1 just above the plasmon, is looked for only where the plasmon lies under 5 eV.", "At 633 nm, depending on the polarisation, it reflects 62% across c and 57% along c, a contrast of 5 points.", "The absorption of a small sphere of it in water has no strong, clear peak between 0.5 and 5 eV, but rises to 57 μm² per μm³ by 5 eV. The sphere's plasmon needs ε₁ near −3.5 and a small ε₂.", "From 1.99 eV to 2.13 eV, ε₁ is negative for one polarisation and positive for another. But to count as hyperbolic it has to be larger in size than ε₂ in both, and no such range is 0.05 eV wide. Within that stretch it comes nearest at 2.04 eV, where ε is −1.3 + 30i across c and 4.1 + 25i along c."]}, "run_times": {"this_property": ["r²SCAN single point with independent-particle optics (8 atoms, 432 k-points, 154 bands, k·p interpolation between the k-points): 1.8 min on 4 vCPUs (AMD EPYC)."]}}